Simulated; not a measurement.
{"formula": "Cs2HfCl5F", "space_group": "I4mm", "property": "band gap", "method": {"name": "HSE06, without phonons or spin–orbit coupling, but for the values that name the coupling", "program": "dft"}, "notes": ["The change that spin–orbit coupling makes to the gap is from HSE06 made self-consistent with it.", "Coordinates of k are in the reciprocal axes of the conventional cell."], "values": {"band_gap_eV": 5.55, "gap_type": "direct", "valence_top_at": "Γ", "conduction_bottom_at": "Γ", "least_direct_gap_eV": 5.55, "band_gap_with_spin_orbit_eV": 5.52, "least_direct_gap_with_spin_orbit_eV": 5.52}, "structure": {"cell": {"a": 7.202, "c": 10.251}, "sites": [["Cs", "4b", 0, 0.5, 0], ["Hf", "2a", 0, 0, 0.2471], ["Cl", "2a", 0, 0, 0.4895], ["Cl", "8c", 0.2415, 0.2415, 0.2489], ["F", "2a", 0, 0, 0.0572]], "relaxed_in": "r²SCAN+rVV10", "starting_structure": "a calculated one from the Alexandria database"}, "ground_state": {"method": "r²SCAN+rVV10", "program": "dft", "energy_above_hull_meV_per_atom": 20, "band_gap_eV": 4.61, "band_gap_with_spin_orbit_eV": 4.58, "magnetic_order": "none"}, "notes_on_the_results": {"notes": ["The conduction bands are as low at the zone-boundary point k = (0, 0, 1), to within 0.01 eV."], "on_the_method": {"known_error": "In our tests on ten ionic halides to which it gave 4 to 6 eV, HSE06 was 1.1 to 2.6 eV narrower than the measured band gap."}}, "run_times": {"this_property": ["HSE06 single point with band energies (9 atoms, 3×3×3 k-mesh, bands at 6 k-points): 29 s on 16 vCPUs (Intel Xeon).", "HSE06 single point (9 atoms, 16 k-points): 15 s on 16 vCPUs (Intel Xeon).", "HSE06+SOC single point (9 atoms, 16 k-points): 34 s on 16 vCPUs (AMD EPYC).", "Together these used 21 vCPU-minutes."]}}